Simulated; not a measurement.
{"formula": "CoAsP", "space_group": "P2_1/c", "property": "effective masses", "method": {"name": "r²SCAN without spin–orbit coupling or phonons, as the bare bands' conductivity masses, averaged over each edge's carriers at 300 K", "program": "The DFT code and BoltzTraP2 26.3.1", "known_error": "We have no test on the edges of a gap that may lie between d levels, whose masses depend strongly on the functional."}, "notes": ["A carrier's mass is the harmonic mean over directions.", "The distance to the next band is the least at one k-point, among the states within 0.1 eV of the edge.", "Coordinates of k are in the reciprocal axes of the conventional cell."], "structure": {"cell": {"a": 5.714, "b": 5.678, "c": 5.745, "beta": 114.64}, "sites": [["Co", "4e", 0.2168, 0.0095, 0.2097], ["As", "4e", 0.3431, 0.6274, 0.1382], ["P", "4e", 0.154, 0.1338, 0.8264]], "relaxed_in": "r²SCAN", "starting_structure": "a calculated one from the Alexandria database"}, "values": {"electron_mass_mₑ": 1.2, "electron_masses_by_direction_mₑ": {"at 7° from the normal to the ab plane": 0.72, "at 7° from a": 1.2, "along b": 3.2}, "electron_density_of_states_mass_mₑ": 2.5, "effective_density_of_conduction_states_at_300_K_per_cm3": 1e+20, "conduction_bottom_at": "zone-boundary point k = (0.5, 0, 0)", "distance_to_the_next_conduction_band_eV": 0.0, "hole_mass_mₑ": 0.61, "hole_masses_by_direction_mₑ": {"at 11° from the normal to the ab plane": 0.39, "along b": 0.67, "at 11° from a": 1.1}, "hole_density_of_states_mass_mₑ": 1.1, "effective_density_of_valence_states_at_300_K_per_cm3": 2.8e+19, "valence_top_at": "near k = (0.2, 0, 0.32)", "distance_to_the_next_valence_band_eV": 0.44}, "ground_state": {"method": "r²SCAN", "program": "dft", "energy_above_hull_meV_per_atom": 0, "magnetic_order": "none"}, "notes_on_the_results": {"notes": ["The remaining notes are on the crystal's structure and ground state.", "At its size, the gap in r²SCAN is typically 20 to 40% too narrow, by our tests, and can be under half the real one."]}, "run_times": {"this_property": ["r²SCAN single point with band energies, 5 runs (12 atoms, 150 k-points): from 10 s (bands at 96 k-points) to 21 s (bands at 320 k-points) on 16 vCPUs (AMD EPYC), summing to 74 s.", "r²SCAN single point with band energies (12 atoms, 150 k-points, bands at 1 k-point): 17 s on 4 vCPUs (AMD EPYC).", "BoltzTraP2, band interpolation and Boltzmann transport (12 atoms, 6 bands, 597 irreducible k-points): 6 s on 4 vCPUs (AMD EPYC).", "Together these used 21 vCPU-minutes."]}}